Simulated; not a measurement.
{"series": "on hydroxylated monoclinic HfO₂(-111), with 2.3 terminal OH and 2.3 bridging OH per nm²: TiL₄ binds at O–H and loses L as HL", "what_changes": "the ligand L", "about": "These values are gathered from the members' own records, and the series may have further members that aren't given here. A pair of members is compared in the methods that have both. The methods disagree on it if two put it in opposite orders, each by more than any stated margin, and it's otherwise too close to tell if one is within that margin. Signs are counted likewise. A percentage is null where the mean size is within the margin. Agreement between methods doesn't show that they're right.", "quantities": [{"quantity": "the barrier from the lowest earlier minimum on the surface to the saddle, in eV", "methods_and_checks": ["Plane-wave PAW DFT on slabs in VASP 6.6.1, with no zero-point terms. A learned potential proposed the structures, r²SCAN+rVV10 converged them, and any other method is a single point on those. This sort of step missed our check against measurements. Against 4 measured apparent activation energies, of silanes with silica's OH and of water with Al–CH₃, with zero-point terms added, r²SCAN+rVV10 was off by 0.27 eV on average (31% of their mean size), and too low in 2. On the same structures the error was 0.26 eV (30%) in HSE06-D3(BJ), 0.28 eV (33%) in rev-vdW-DF2, 0.48 eV (56%) in RPBE. Of 5 differences over 0.3 eV between those cases, r²SCAN+rVV10 had the right sign in 3, and was off by 0.45 eV (55%) on average. One reference was measured in supercritical CO₂, and one is our slope through two measured rates. No barrier of a metal precursor, or on a nitride, was checked. As a rough test of energies, one molecule's ligand exchanges in r²SCAN+rVV10 released this share of a whole cycle's measured heat, which includes the film's condensation: 72% for Al₂O₃. These checks, and any counts of repeated searches, are from calculations in our DFT code, another code. On our DFT code's structures for 81 cases, VASP's barriers and energies differed from that code's by a mean 0.016 eV in r²SCAN+rVV10 (1.4% of their mean size), by 0.009 eV or less in HSE06-D3(BJ) and RPBE (under 1%), and by 0.031 eV in rev-vdW-DF2 (3%). In the 38 quickest of 64 cases that were repeated whole, r²SCAN+rVV10's values differed by a median 0.013 eV (1%). But three of those searches ended with another path or site, and had values up to fourfold, or 1.5 eV, apart. RPBE has no dispersion term, so can put a state that dispersion binds, as it does a large adsorbed molecule, far too high. The methods' agreement is therefore also counted without it."], "members": [{"member": "F", "r²SCAN+rVV10": 0.99, "HSE06-D3(BJ)": 0.97, "rev-vdW-DF2": 0.9, "RPBE": 0.92}, {"member": "I", "note": "Its own record lists a doubt. Its barrier is out of a deeper well, in which a ligand has passed to the surface. ", "r²SCAN+rVV10": 1.02, "HSE06-D3(BJ)": 1.08, "rev-vdW-DF2": 0.91, "RPBE": 0.97}], "agreement": {"margin": 0.03, "all methods but RPBE": {"on_each_member's_sign": {"agree": 2, "disagree": 0}, "on_each_pair's_order": {"agree": 0, "disagree": 0, "too_close_to_tell": 1}}, "all methods": {"on_each_member's_sign": {"agree": 2, "disagree": 0}, "on_each_pair's_order": {"agree": 0, "disagree": 0, "too_close_to_tell": 1}}, "HSE06-D3(BJ) against r²SCAN+rVV10": {"on_each_member's_sign": {"agree": 2, "disagree": 0}, "on_each_pair's_order": {"agree": 0, "disagree": 0, "too_close_to_tell": 1}, "mean_difference": 0.02, "mean_absolute_difference_as_percent_of_the_mean_size": 4.0, "mean_absolute_difference_in_changes_between_members_as_percent_of_their_mean_size": 266.7}, "rev-vdW-DF2 against r²SCAN+rVV10": {"on_each_member's_sign": {"agree": 2, "disagree": 0}, "on_each_pair's_order": {"agree": 0, "disagree": 0, "too_close_to_tell": 1}, "mean_difference": -0.1, "mean_absolute_difference_as_percent_of_the_mean_size": 10.0, "mean_absolute_difference_in_changes_between_members_as_percent_of_their_mean_size": 66.7}, "RPBE against r²SCAN+rVV10": {"on_each_member's_sign": {"agree": 2, "disagree": 0}, "on_each_pair's_order": {"agree": 0, "disagree": 0, "too_close_to_tell": 1}, "mean_difference": -0.06, "mean_absolute_difference_as_percent_of_the_mean_size": 6.0, "mean_absolute_difference_in_changes_between_members_as_percent_of_their_mean_size": 66.7}}}, {"quantity": "the largest rise on the whole way from the reactants to the products, any desorption included, in eV", "methods_and_checks": ["Plane-wave PAW DFT on slabs in VASP 6.6.1, with no zero-point terms. A learned potential proposed the structures, r²SCAN+rVV10 converged them, and any other method is a single point on those. This sort of step missed our check against measurements. Against 4 measured apparent activation energies, of silanes with silica's OH and of water with Al–CH₃, with zero-point terms added, r²SCAN+rVV10 was off by 0.27 eV on average (31% of their mean size), and too low in 2. On the same structures the error was 0.26 eV (30%) in HSE06-D3(BJ), 0.28 eV (33%) in rev-vdW-DF2, 0.48 eV (56%) in RPBE. Of 5 differences over 0.3 eV between those cases, r²SCAN+rVV10 had the right sign in 3, and was off by 0.45 eV (55%) on average. One reference was measured in supercritical CO₂, and one is our slope through two measured rates. No barrier of a metal precursor, or on a nitride, was checked. As a rough test of energies, one molecule's ligand exchanges in r²SCAN+rVV10 released this share of a whole cycle's measured heat, which includes the film's condensation: 72% for Al₂O₃. These checks, and any counts of repeated searches, are from calculations in our DFT code, another code. On our DFT code's structures for 81 cases, VASP's barriers and energies differed from that code's by a mean 0.016 eV in r²SCAN+rVV10 (1.4% of their mean size), by 0.009 eV or less in HSE06-D3(BJ) and RPBE (under 1%), and by 0.031 eV in rev-vdW-DF2 (3%). In the 38 quickest of 64 cases that were repeated whole, r²SCAN+rVV10's values differed by a median 0.013 eV (1%). But three of those searches ended with another path or site, and had values up to fourfold, or 1.5 eV, apart. RPBE has no dispersion term, so can put a state that dispersion binds, as it does a large adsorbed molecule, far too high. The methods' agreement is therefore also counted without it."], "members": [{"member": "F", "r²SCAN+rVV10": 1.13, "HSE06-D3(BJ)": 0.97, "rev-vdW-DF2": 0.93, "RPBE": 0.92}, {"member": "I", "note": "Its own record lists a doubt. Its barrier is out of a deeper well, in which a ligand has passed to the surface. ", "r²SCAN+rVV10": 1.17, "HSE06-D3(BJ)": 1.36, "rev-vdW-DF2": 1.01, "RPBE": 1.0}], "agreement": {"margin": 0.03, "all methods but RPBE": {"on_each_member's_sign": {"agree": 2, "disagree": 0}, "on_each_pair's_order": {"agree": 1, "disagree": 0}}, "all methods": {"on_each_member's_sign": {"agree": 2, "disagree": 0}, "on_each_pair's_order": {"agree": 1, "disagree": 0}}, "HSE06-D3(BJ) against r²SCAN+rVV10": {"on_each_member's_sign": {"agree": 2, "disagree": 0}, "on_each_pair's_order": {"agree": 1, "disagree": 0}, "mean_difference": 0.015, "mean_absolute_difference_as_percent_of_the_mean_size": 15.2, "mean_absolute_difference_in_changes_between_members_as_percent_of_their_mean_size": 875.0}, "rev-vdW-DF2 against r²SCAN+rVV10": {"on_each_member's_sign": {"agree": 2, "disagree": 0}, "on_each_pair's_order": {"agree": 1, "disagree": 0}, "mean_difference": -0.18, "mean_absolute_difference_as_percent_of_the_mean_size": 15.7, "mean_absolute_difference_in_changes_between_members_as_percent_of_their_mean_size": 100.0}, "RPBE against r²SCAN+rVV10": {"on_each_member's_sign": {"agree": 2, "disagree": 0}, "on_each_pair's_order": {"agree": 1, "disagree": 0}, "mean_difference": -0.19, "mean_absolute_difference_as_percent_of_the_mean_size": 16.5, "mean_absolute_difference_in_changes_between_members_as_percent_of_their_mean_size": 100.0}}}, {"quantity": "the saddle's energy from the gas, in eV", "methods_and_checks": ["Plane-wave PAW DFT on slabs in VASP 6.6.1, with no zero-point terms. A learned potential proposed the structures, r²SCAN+rVV10 converged them, and any other method is a single point on those. This sort of step missed our check against measurements. Against 4 measured apparent activation energies, of silanes with silica's OH and of water with Al–CH₃, with zero-point terms added, r²SCAN+rVV10 was off by 0.27 eV on average (31% of their mean size), and too low in 2. On the same structures the error was 0.26 eV (30%) in HSE06-D3(BJ), 0.28 eV (33%) in rev-vdW-DF2, 0.48 eV (56%) in RPBE. Of 5 differences over 0.3 eV between those cases, r²SCAN+rVV10 had the right sign in 3, and was off by 0.45 eV (55%) on average. One reference was measured in supercritical CO₂, and one is our slope through two measured rates. No barrier of a metal precursor, or on a nitride, was checked. As a rough test of energies, one molecule's ligand exchanges in r²SCAN+rVV10 released this share of a whole cycle's measured heat, which includes the film's condensation: 72% for Al₂O₃. These checks, and any counts of repeated searches, are from calculations in our DFT code, another code. On our DFT code's structures for 81 cases, VASP's barriers and energies differed from that code's by a mean 0.016 eV in r²SCAN+rVV10 (1.4% of their mean size), by 0.009 eV or less in HSE06-D3(BJ) and RPBE (under 1%), and by 0.031 eV in rev-vdW-DF2 (3%). In the 38 quickest of 64 cases that were repeated whole, r²SCAN+rVV10's values differed by a median 0.013 eV (1%). But three of those searches ended with another path or site, and had values up to fourfold, or 1.5 eV, apart. RPBE has no dispersion term, so can put a state that dispersion binds, as it does a large adsorbed molecule, far too high. The methods' agreement is therefore also counted without it."], "members": [{"member": "F", "r²SCAN+rVV10": -2.06, "HSE06-D3(BJ)": -2.0, "rev-vdW-DF2": -1.52, "RPBE": -0.2}, {"member": "I", "note": "Its own record lists a doubt. Its barrier is out of a deeper well, in which a ligand has passed to the surface. ", "r²SCAN+rVV10": -1.36, "HSE06-D3(BJ)": -2.0, "rev-vdW-DF2": -1.05, "RPBE": 1.0}], "agreement": {"margin": 0.03, "all methods but RPBE": {"on_each_member's_sign": {"agree": 2, "disagree": 0}, "on_each_pair's_order": {"agree": 0, "disagree": 0, "too_close_to_tell": 1}}, "all methods": {"on_each_member's_sign": {"agree": 1, "disagree": 1}, "on_each_pair's_order": {"agree": 0, "disagree": 0, "too_close_to_tell": 1}}, "HSE06-D3(BJ) against r²SCAN+rVV10": {"on_each_member's_sign": {"agree": 2, "disagree": 0}, "on_each_pair's_order": {"agree": 0, "disagree": 0, "too_close_to_tell": 1}, "mean_difference": -0.29, "mean_absolute_difference_as_percent_of_the_mean_size": 20.5, "mean_absolute_difference_in_changes_between_members_as_percent_of_their_mean_size": 100.0}, "rev-vdW-DF2 against r²SCAN+rVV10": {"on_each_member's_sign": {"agree": 2, "disagree": 0}, "on_each_pair's_order": {"agree": 1, "disagree": 0}, "mean_difference": 0.425, "mean_absolute_difference_as_percent_of_the_mean_size": 24.9, "mean_absolute_difference_in_changes_between_members_as_percent_of_their_mean_size": 32.9}, "RPBE against r²SCAN+rVV10": {"on_each_member's_sign": {"agree": 1, "disagree": 1}, "on_each_pair's_order": {"agree": 1, "disagree": 0}, "mean_difference": 2.11, "mean_absolute_difference_as_percent_of_the_mean_size": 123.4, "mean_absolute_difference_in_changes_between_members_as_percent_of_their_mean_size": 71.4}}}, {"quantity": "the adsorption energy, in eV", "methods_and_checks": ["Plane-wave PAW DFT on slabs in VASP 6.6.1, with no zero-point terms. A learned potential proposed the structures, r²SCAN+rVV10 converged them, and any other method is a single point on those. This sort of step missed our check against measurements. Against 4 measured apparent activation energies, of silanes with silica's OH and of water with Al–CH₃, with zero-point terms added, r²SCAN+rVV10 was off by 0.27 eV on average (31% of their mean size), and too low in 2. On the same structures the error was 0.26 eV (30%) in HSE06-D3(BJ), 0.28 eV (33%) in rev-vdW-DF2, 0.48 eV (56%) in RPBE. Of 5 differences over 0.3 eV between those cases, r²SCAN+rVV10 had the right sign in 3, and was off by 0.45 eV (55%) on average. One reference was measured in supercritical CO₂, and one is our slope through two measured rates. No barrier of a metal precursor, or on a nitride, was checked. As a rough test of energies, one molecule's ligand exchanges in r²SCAN+rVV10 released this share of a whole cycle's measured heat, which includes the film's condensation: 72% for Al₂O₃. These checks, and any counts of repeated searches, are from calculations in our DFT code, another code. On our DFT code's structures for 81 cases, VASP's barriers and energies differed from that code's by a mean 0.016 eV in r²SCAN+rVV10 (1.4% of their mean size), by 0.009 eV or less in HSE06-D3(BJ) and RPBE (under 1%), and by 0.031 eV in rev-vdW-DF2 (3%). In the 38 quickest of 64 cases that were repeated whole, r²SCAN+rVV10's values differed by a median 0.013 eV (1%). But three of those searches ended with another path or site, and had values up to fourfold, or 1.5 eV, apart. RPBE has no dispersion term, so can put a state that dispersion binds, as it does a large adsorbed molecule, far too high. The methods' agreement is therefore also counted without it."], "members": [{"member": "F", "r²SCAN+rVV10": -3.05, "HSE06-D3(BJ)": -2.97, "rev-vdW-DF2": -2.42, "RPBE": -1.12}, {"member": "I", "note": "Its own record lists a doubt. Its barrier is out of a deeper well, in which a ligand has passed to the surface. ", "r²SCAN+rVV10": -1.81, "HSE06-D3(BJ)": -2.43, "rev-vdW-DF2": -1.53, "RPBE": 0.06}], "agreement": {"margin": 0.03, "all methods but RPBE": {"on_each_member's_sign": {"agree": 2, "disagree": 0}, "on_each_pair's_order": {"agree": 1, "disagree": 0}}, "all methods": {"on_each_member's_sign": {"agree": 1, "disagree": 1}, "on_each_pair's_order": {"agree": 1, "disagree": 0}}, "HSE06-D3(BJ) against r²SCAN+rVV10": {"on_each_member's_sign": {"agree": 2, "disagree": 0}, "on_each_pair's_order": {"agree": 1, "disagree": 0}, "mean_difference": -0.27, "mean_absolute_difference_as_percent_of_the_mean_size": 14.4, "mean_absolute_difference_in_changes_between_members_as_percent_of_their_mean_size": 56.5}, "rev-vdW-DF2 against r²SCAN+rVV10": {"on_each_member's_sign": {"agree": 2, "disagree": 0}, "on_each_pair's_order": {"agree": 1, "disagree": 0}, "mean_difference": 0.455, "mean_absolute_difference_as_percent_of_the_mean_size": 18.7, "mean_absolute_difference_in_changes_between_members_as_percent_of_their_mean_size": 28.2}, "RPBE against r²SCAN+rVV10": {"on_each_member's_sign": {"agree": 1, "disagree": 1}, "on_each_pair's_order": {"agree": 1, "disagree": 0}, "mean_difference": 1.9, "mean_absolute_difference_as_percent_of_the_mean_size": 78.2, "mean_absolute_difference_in_changes_between_members_as_percent_of_their_mean_size": 4.8}}}, {"quantity": "the reaction energy, in eV", "methods_and_checks": ["Plane-wave PAW DFT on slabs in VASP 6.6.1, with no zero-point terms. A learned potential proposed the structures, r²SCAN+rVV10 converged them, and any other method is a single point on those. This sort of step missed our check against measurements. Against 4 measured apparent activation energies, of silanes with silica's OH and of water with Al–CH₃, with zero-point terms added, r²SCAN+rVV10 was off by 0.27 eV on average (31% of their mean size), and too low in 2. On the same structures the error was 0.26 eV (30%) in HSE06-D3(BJ), 0.28 eV (33%) in rev-vdW-DF2, 0.48 eV (56%) in RPBE. Of 5 differences over 0.3 eV between those cases, r²SCAN+rVV10 had the right sign in 3, and was off by 0.45 eV (55%) on average. One reference was measured in supercritical CO₂, and one is our slope through two measured rates. No barrier of a metal precursor, or on a nitride, was checked. As a rough test of energies, one molecule's ligand exchanges in r²SCAN+rVV10 released this share of a whole cycle's measured heat, which includes the film's condensation: 72% for Al₂O₃. These checks, and any counts of repeated searches, are from calculations in our DFT code, another code. On our DFT code's structures for 81 cases, VASP's barriers and energies differed from that code's by a mean 0.016 eV in r²SCAN+rVV10 (1.4% of their mean size), by 0.009 eV or less in HSE06-D3(BJ) and RPBE (under 1%), and by 0.031 eV in rev-vdW-DF2 (3%). In the 38 quickest of 64 cases that were repeated whole, r²SCAN+rVV10's values differed by a median 0.013 eV (1%). But three of those searches ended with another path or site, and had values up to fourfold, or 1.5 eV, apart. RPBE has no dispersion term, so can put a state that dispersion binds, as it does a large adsorbed molecule, far too high. The methods' agreement is therefore also counted without it."], "members": [{"member": "F", "r²SCAN+rVV10": -1.92, "HSE06-D3(BJ)": -2.02, "rev-vdW-DF2": -1.49, "RPBE": -0.54}, {"member": "I", "note": "Its own record lists a doubt. Its barrier is out of a deeper well, in which a ligand has passed to the surface. ", "r²SCAN+rVV10": -1.59, "HSE06-D3(BJ)": -2.13, "rev-vdW-DF2": -1.32, "RPBE": -0.05}], "agreement": {"margin": 0.03, "all methods but RPBE": {"on_each_member's_sign": {"agree": 2, "disagree": 0}, "on_each_pair's_order": {"agree": 0, "disagree": 1}}, "all methods": {"on_each_member's_sign": {"agree": 2, "disagree": 0}, "on_each_pair's_order": {"agree": 0, "disagree": 1}}, "HSE06-D3(BJ) against r²SCAN+rVV10": {"on_each_member's_sign": {"agree": 2, "disagree": 0}, "on_each_pair's_order": {"agree": 0, "disagree": 1}, "mean_difference": -0.32, "mean_absolute_difference_as_percent_of_the_mean_size": 18.2, "mean_absolute_difference_in_changes_between_members_as_percent_of_their_mean_size": 133.3}, "rev-vdW-DF2 against r²SCAN+rVV10": {"on_each_member's_sign": {"agree": 2, "disagree": 0}, "on_each_pair's_order": {"agree": 1, "disagree": 0}, "mean_difference": 0.35, "mean_absolute_difference_as_percent_of_the_mean_size": 19.9, "mean_absolute_difference_in_changes_between_members_as_percent_of_their_mean_size": 48.5}, "RPBE against r²SCAN+rVV10": {"on_each_member's_sign": {"agree": 2, "disagree": 0}, "on_each_pair's_order": {"agree": 1, "disagree": 0}, "mean_difference": 1.46, "mean_absolute_difference_as_percent_of_the_mean_size": 83.2, "mean_absolute_difference_in_changes_between_members_as_percent_of_their_mean_size": 48.5}}}]}